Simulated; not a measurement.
{"formula": "Y8Si5As", "space_group": "I-4", "property": "optical response and colour of a metal", "method": {"name": "r²SCAN", "program": "dft", "known_error": "In our tests on 21 metals, its reflectance near 633 nm missed the measured one by 4 percentage points in the median, but by 19 to 28 in copper, TiN and AuAl₂, and in an earlier test by 38 in VN."}, "notes": ["The spectrum is that of independent particles, without local fields or spin–orbit coupling. The free electrons' damping isn't calculated, but taken as 0.1 eV. The transitions between bands are smeared by 0.1 eV, and their lifetimes, which would smooth peaks and dips, are left out.", "A reflectance is a flat surface's at normal incidence, and the colour is that of its mirror reflection in daylight. They and ε are means over polarisations. The film is free-standing and has that mean ε, and the sunlight is AM1.5G. The sphere is far smaller than the wavelength, and a value for a range is a mean over photon energy. The dip is the lowest clear local minimum from 390 to 750 nm, and its place is only rough.", "The lowest plasmon is taken as the first energy at which ε₁ rises through zero with an ε₂ under 2, or under 5 if that zero is sharp. The strongest peak of energy loss can lie far higher. Over 8 eV ε₁ often grazes zero, so the plasmon can be many eV wide, and another zero could have counted. Its energy hasn't been tested against measurement."], "structure": {"cell": {"a": 8.775, "c": 8.782}, "sites": [["Y", "8g", 0.0664, 0.1828, 0.3089], ["Y", "8g", 0.0669, 0.3151, 0.9387], ["Si", "2a", 0, 0, 0], ["Si", "8g", 0.1256, 0.2497, 0.624], ["As", "2c", 0, 0.5, 0.25]], "relaxed_in": "r²SCAN", "starting_structure": "a guess, made by putting other elements into a known structure and scaling its cell"}, "values": {"unscreened_plasma_energy_of_free_electrons_eV": 1.58, "polarisation_of_plasmon_and_onset": "none, as they are those of the mean ε", "lowest_plasmon_eV": 14.75, "interband_onset_eV": null, "reflectance_percent": {"450 nm": 38, "550 nm": 44, "633 nm": 46, "650 nm": 47}, "permittivity_at_633_nm": {"ε1": 3.2, "ε2": 15}, "dip_in_reflectance": {"wavelength_nm": 420, "reflectance_percent": 36}, "interband_ε2": {"0.5 eV": 17, "0.75 eV": 18, "1 eV": 20, "1.25 eV": 28, "1.5 eV": 21, "2 eV": 15, "3 eV": 9.9, "5 eV": 7.9}, "colour_CIELAB": {"L*": 72, "a*": 0, "b*": 6, "C*": 6}, "sunlight_absorbed_by_an_opaque_piece_percent": 53, "daylight_through_a_10_nm_film_percent": 33, "width_of_hyperbolic_range_eV": 0.0, "absorption_of_a_small_sphere_in_water_um2_per_um3": {"400 to 700 nm": 17, "700 to 1350 nm": 5.2}, "mean_interband_ε2_from_800_to_2500_nm": 21}, "ground_state": {"method": "r²SCAN", "program": "dft", "energy_above_hull_meV_per_atom": 27, "magnetic_order": "none"}, "notes_on_the_results": {"notes": ["The free electrons' plasma energy is 1.58 eV (1.5 across c and 1.7 along c). The mean ε₁ first rises through zero at 0.37 eV, but with an ε₂ of 22 that is too damped to count as a plasmon. The lowest zero that is sharp, or has little loss, is the plasmon at 14.75 eV.", "Up to 8 eV, the mean ε₂ of the transitions between bands has a local peak of 28 at 1.2 eV. It is already over 1 at 0.3 eV, the lowest energy that is looked at, so no onset is given. A clear window, in which it stays under 1 just above the plasmon, is looked for only where the plasmon lies under 5 eV.", "At 633 nm, depending on the polarisation, it reflects 46% across c and 48% along c, a contrast of 2 points.", "The absorption of a small sphere of it in water has no strong, clear peak between 0.5 and 5 eV, but rises to 59 μm² per μm³ by 5 eV. The sphere's plasmon needs ε₁ near −3.5 and a small ε₂.", "From 4.45 eV to 4.53 eV, ε₁ is negative for one polarisation and positive for another. But to count as hyperbolic it has to be larger in size than ε₂ in both, and no such range is 0.05 eV wide. Within that stretch it comes nearest at 4.49 eV, where ε is −0.17 + 9.5i across c and 0.14 + 9.3i along c."]}, "run_times": {"this_property": ["r²SCAN single point with independent-particle optics (14 atoms, 192 k-points, 48-point k-mesh for the optics, 197 bands, k·p interpolation between the k-points): 1.7 min on 4 vCPUs (AMD EPYC)."]}}